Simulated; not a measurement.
{"formula": "SrPt3ZnB", "space_group": "P6/mmm", "property": "Bader charges", "method": {"name": "r²SCAN, with Bader's analysis of the density", "program": "our DFT code", "known_error": "In our tests on over 100 crystals, our DFT code's and VASP's mean charges of an element differed by 0.01 e in the median, and by about 0.3 e at most, in perchlorates, where our DFT code's match a calculation with all the electrons."}, "notes": ["A Bader charge is not an oxidation state: in a salt it's usually smaller, and in an alloy it also counts how the atoms share the space.", "Our own script averages the atoms' charges, and gives any maximum of the density on a bond between two like atoms of a non-metal or metalloid to those atoms.", "Electrons between the atoms, as in an electride, count as an atom's unless the density has a maximum there.", "The values leave out spin–orbit coupling."], "structure": {"cell": {"a": 5.623, "c": 7.172}, "sites": [["Sr", "1a", 0, 0, 0], ["Sr", "1b", 0, 0, 0.5], ["Pt", "6i", 0.5, 0, 0.2938], ["Zn", "2c", "1/3", "2/3", 0], ["B", "2d", "1/3", "2/3", 0.5]], "relaxed_in": "r²SCAN", "starting_structure": "a calculated one, made by putting other elements into a structure from the Materials Project or the Crystallography Open Database and relaxing it with the learned potential PET-OMat"}, "values": {"mean_charges_e": {"Sr": 1.43, "Pt": -0.7, "Zn": 0.37, "B": 0.3}, "mean_basin_volumes_Å3": {"Sr": 17.0, "Pt": 20.5, "Zn": 13.3, "B": 6.5}}, "ground_state": {"method": "r²SCAN", "program": "our DFT code", "energy_above_hull_meV_per_atom": 0, "magnetic_order": "none"}, "run_times": {"this_property": ["Our DFT code, r²SCAN single point with Bader charges (12 atoms, 567 k-points): 38 s on 4 vCPUs (AMD EPYC)."]}}